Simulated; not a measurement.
{"formula": "Pd5Cu5Au2", "space_group": "C2/m", "property": "orbital make-up of the electronic states", "method": {"name": "r²SCAN, with Löwdin's projections of the states", "program": "our DFT code", "known_error": "In our tests on 61 crystals, our DFT code and VASP agreed within 0.05 eV on a centre and 1 point on a share nine times in ten, but another choice of orbitals often changes a share by 10 to 60% of itself, and typically moves a centre by 0.1 eV, or by 0.3 for an early metal's d and 0.7 for a metal's p."}, "notes": ["Our DFT code projects the states on free atoms' orbitals, made orthogonal by Löwdin's method, and our own script averages over energy, so counts and shares are approximate.", "A shell's centre is the mean energy of the middle 80% of its filled states, over all its element's atoms, and its marks are the means around their 10% and 90% points. Its count includes its share of the bonds, so a formally empty shell has one too.", "Energies are from the Fermi level, and states are counted down to −12 eV. A shell may have gaps between its marks, so its centre is a mean and needn't be a level. Weight in a distant band can pull a mark far out, and the centre too.", "Densities of states are of both spins, and are converged to about 5%, except beside narrow peaks and in dips. Those at the Fermi level are averaged over about 0.1 eV, so beside a steep edge they take in its tail.", "The rest of the states lies in shells that aren't named, such as most elements' outer s, or in no orbital, as between the atoms. Most metals' empty p shells aren't projected on, so their neighbours' counts and shares take in part of that weight.", "These states are calculated without spin–orbit coupling, which would split Au 5d."], "values": {"filled_shells": {"Pd 4d": {"electrons_per_atom": 9.5, "centre_eV": -2.47, "lower_mark_eV": -4.8, "upper_mark_eV": -0.6}, "Cu 3d": {"electrons_per_atom": 9.8, "centre_eV": -2.22, "lower_mark_eV": -3.8, "upper_mark_eV": -1.0}, "Au 5d": {"electrons_per_atom": 9.7, "centre_eV": -4.57, "lower_mark_eV": -5.8, "upper_mark_eV": -1.7}}, "states_at_the_fermi_level_per_eV_per_atom": 0.38, "mean_states_per_eV_per_atom_in_ranges_from_the_fermi_level": {"−1.5 to 0 eV": 1.61, "−0.3 to 0 eV": 0.45, "0 to 0.3 eV": 0.32, "0 to 1.5 eV": 0.28}, "shares_at_the_fermi_level_percent": {"Pd 4d": 47, "Cu 3d": 14, "Au 5d": 4, "the rest": 34}, "states_at_the_fermi_level_per_eV_per_atom_of_its_element": {"Pd 4d": 0.42, "Cu 3d": 0.13, "Au 5d": 0.1}}, "structure": {"cell": {"a": 11.741, "b": 3.678, "c": 8.706, "beta": 116.52}, "sites": [["Pd", "2a", 0, 0, 0], ["Pd", "4i", 0.163, 0, 0.4964], ["Pd", "4i", 0.2441, 0, 0.2417], ["Cu", "2d", 0, 0.5, 0.5], ["Cu", "4i", 0.3328, 0, 0.9987], ["Cu", "4i", 0.4145, 0, 0.7514], ["Au", "4i", 0.0824, 0, 0.7541]], "relaxed_in": "r²SCAN", "starting_structure": "a calculated one from the Alexandria database"}, "ground_state": {"method": "r²SCAN", "program": "our DFT code", "energy_above_hull_meV_per_atom": 33, "magnetic_order": "none"}, "notes_on_the_results": {"notes": ["Within 1.5 eV of the Fermi level the density of states, per eV and atom and averaged over about 0.1 eV, is highest (2.33) at the lower end of that range. Within 1.5 eV of the Fermi level it is lowest (0.26) at +1.25 eV."]}, "run_times": {"this_property": ["Our DFT code, r²SCAN single point with density of states (12 atoms, 11×11×11 k-mesh, 20×20×20 k-mesh for the density of states): 3.5 min on 16 vCPUs (AMD EPYC)."]}}